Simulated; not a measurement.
{"material": "amorphous La₇₃Y₁₈Al₉ oxide", "nominal_atomic_percent": {"Al": 3.6, "La": 29.2, "O": 60.0, "Y": 7.2}, "how_its_cells_were_made": "The learned potential PET-MAD-S 1.6 cooled 6 melts of about 100 atoms (starting temperature 3500 to 4100 K) at 77 to 90 K/ps, with its pressure corrected to DFT's, to 45% of their starting temperature, and then to 300 K in a few ps. VASP, in r²SCAN+rVV10 without spin, then relaxed each glass's atoms and volume at 0 K. Springs kept the hot anions from pairing. So fast a quench leaves more disorder than a real glass has, and the composition may really crystallise or unmix.", "cell": "Number 1 of 6. One cell's values scatter about the glass's.", "atoms_in_the_cell": {"Al": 4, "La": 29, "O": 60, "Y": 7}, "structure": {"method": "A learned potential's quench, last relaxed in r²SCAN+rVV10 by our DFT code.", "cubic_cell_side_angstrom": 11.675, "positions_angstrom": {"Al": [[10.49, 10.35, 10.36], [6.7, 1.93, 7.08], [2.64, 8.22, 4.59], [7.55, 7.87, 6.8]], "La": [[4.6, 4.76, 7.49], [8.82, 8.81, 3.99], [2.6, 3.3, 10.1], [8.47, 10.85, 7.32], [5.91, 2.85, 4.36], [10.65, 4.81, 3.11], [2.48, 10.81, 10.95], [8.54, 4.93, 5.97], [5.62, 10.91, 4.88], [5.5, 6.61, 4.32], [11.62, 7.25, 5.64], [9.69, 1.6, 9.42], [11.61, 3.87, 7.67], [7.48, 10.97, 1.35], [5.62, 0.99, 10.31], [4.44, 9.15, 1.89], [1.46, 11.09, 3.9], [7.35, 4.5, 9.65], [10.71, 4.67, 11.19], [1.3, 7.54, 9.73], [4.58, 6.9, 10.74], [9.93, 1.32, 4.83], [2.14, 6.54, 1.73], [11.04, 0.51, 1.34], [2.31, 4.15, 4.88], [8.06, 2.91, 1.58], [10.95, 8.55, 1.25], [7.42, 6.57, 1.38], [4.05, 8.81, 7.58]], "O": [[7.48, 0.9, 5.85], [5.01, 1.97, 6.49], [4.91, 3.6, 9.43], [11.66, 5.73, 9.22], [2.27, 8.64, 2.92], [7.27, 9.31, 5.83], [11.32, 4.91, 5.52], [1.5, 9.13, 5.58], [11.26, 3.06, 1.18], [8.16, 8.67, 8.25], [3.03, 5.17, 11.64], [6.12, 5.21, 11.56], [9.29, 4.92, 8.18], [8.71, 8.84, 1.58], [1.32, 4.65, 2.85], [7.32, 1.36, 8.61], [4.52, 6.58, 2.12], [2.11, 9.74, 8.78], [3.62, 2.84, 3.18], [8.97, 0.87, 2.4], [11.55, 8.17, 7.83], [5.54, 8.39, 9.21], [0.33, 1.7, 3.67], [9.19, 5.08, 1.35], [1.85, 0.42, 1.56], [6.38, 4.35, 2.64], [8.91, 3.39, 4.1], [8.25, 6.53, 10.35], [7.1, 10.91, 10.71], [4.3, 8.53, 5.04], [9.66, 11.65, 11.23], [10.14, 10.61, 5.82], [4.58, 11.1, 0.42], [9.17, 7.21, 6.33], [6.39, 6.56, 6.72], [10.14, 2.13, 7.07], [2.24, 6.52, 4.86], [2.9, 8.39, 11.6], [3.24, 2.49, 0.44], [0.27, 10.25, 11.36], [10.74, 7.24, 3.43], [6.01, 2.13, 0.61], [4.61, 10.95, 7.08], [3.25, 0.99, 9.53], [2.43, 3.45, 7.34], [0.04, 2.84, 9.8], [6.51, 9.62, 3.07], [6.89, 3.68, 6.97], [10.55, 11.03, 8.74], [8.73, 3.17, 10.88], [11.13, 10.37, 2.78], [3.77, 11.06, 3.43], [7.73, 6.76, 3.86], [1.54, 0.25, 6.25], [0.26, 6.61, 0.32], [6.1, 8.26, 0.35], [3.25, 6.62, 8.67], [9.9, 8.72, 10.45], [6.09, 0.94, 3.14], [4.54, 4.68, 5.19]], "Y": [[9.77, 7.1, 8.73], [3.25, 0.97, 7.33], [1.58, 2.64, 1.98], [4.23, 0.96, 1.93], [4.74, 4.12, 1.13], [0.44, 10.3, 7.27], [7.41, 8.78, 10.33]]}}, "density": {"method": "The volume that VASP's r²SCAN+rVV10 gave after the learned potential's quench.", "known_error": "It was 4% from the measured density (root mean square) in 45 oxide glasses and dense films.", "g_per_cm3": 5.97}, "thermal_conductivity": {"method": "Calculated by the harmonic theory of Allen and Feldman, in r²SCAN+rVV10 without spin, by our plane-wave PAW DFT code. That relaxed the cell's atoms again at its volume, to 0.003 eV/Å, and found its force constants by perturbation theory, at 500 eV and Γ. They were interpolated to 4×4×4 wavevectors, with the long-ranged forces of the Born charges. A mode's diffusivity sums its couplings to the others by the heat flux, and we gave that sum's delta function a Gaussian's standard deviation of 0.85 meV, which is four spacings of the lower half of the modes. The modes have Bose–Einstein statistics, and the structure is frozen at every temperature. Anharmonicity, the long free paths of sound waves, any electrons' heat and a film's interfaces are left out.", "known_error": "It usually reads low, and it failed its check on films. For about 55 bulk oxide glasses at room temperature, it gave a median 0.8 of the measured value, and 0.65 to 1.1 for eight in ten. About a quarter of those were measured as diffusivities, which we multiplied by our own heat capacities. For 19 oxide and nitride films the median was 0.8 too, but that range was 0.5 to 1.6, and it predicted the changes between one laboratory's films no better than assuming none. In–Zn and In–Ga–Zn oxides read 0.45 to 0.75, and no oxide of Hf or Zr could be checked. Other temperatures are nearly unchecked, and the cold values can be much lower still, as Si₃N₄'s was at 100 K.", "at_300_k_w_per_m_k": 0.735, "along_x_y_and_z_at_300_k_w_per_m_k": [0.724, 0.728, 0.752], "by_temperature_w_per_m_k": {"100 K": 0.433, "150 K": 0.566, "200 K": 0.648, "250 K": 0.701, "300 K": 0.735, "400 K": 0.774, "500 K": 0.794, "600 K": 0.806}}, "dielectric_response": {"method": "Perturbation theory in r²SCAN+rVV10 by our DFT code, on a shifted 2×2×2 mesh, with the ions' part from the harmonic modes at Γ. One soft mode can dominate that part in a cell.", "known_error": "These weren't themselves checked against measurements. In 356 oxide cells both constants were a median 2% above those of a method in VASP, whose static constant erred by about 25% against measured oxides. That one was 1.6 to 1.8 times too high for five of nine films with much La or Zr, and only 0.4 to 0.6 of the four highest measured constants, those of Nb₂O₅, SrTa₂O₆, LaLuO₃ and a bismuth borate.", "electronic_dielectric_constant": 4.21, "static_dielectric_constant": 24.7, "mean_born_charges_e": {"Al": 2.59, "La": 4.05, "O": -2.57, "Y": 3.72}}, "run_times": ["r²SCAN+rVV10 relaxation, perturbation theory with a field and Allen–Feldman sums in our DFT code (100 atoms): 767 s on 16 vCPUs (AMD EPYC)."]}